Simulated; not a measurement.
{"formula": "Ba3Nb2O2(PO4)4", "space_group": "P-1", "property": "point defect", "of": {"defect": "O vacancy", "site": ["O", "2i", 0.0462, 0.1871, 0.2169]}, "method": {"name": "DD-RSH-CAM supercell at one k-point, with the atoms held where r²SCAN left them after a search in PBEsol, and corrected for its size", "program": "VASP 6.6.1, with our DFT code for the band gap and the permittivities, and pydefect 0.10.1 for the correction", "known_error": "Seven anion vacancies' levels were 0.2 eV from measured ones on average."}, "notes": ["The remaining notes are on the crystal's structure and ground state.", "In a wide-gap oxide of Ti, V, Nb, Ta, Mo or W, the gap in r²SCAN is typically 0 to 15% below the measured edge of absorption, by our tests."], "caution": "Some of these results are doubtful; see the notes after them.", "values": {"stable_charges": null, "transition_levels": null}, "structure": {"cell": {"a": 4.943, "b": 8.986, "c": 9.564, "alpha": 87.42, "beta": 79.97, "gamma": 78.92}, "sites": [["Ba", "1a", 0, 0, 0], ["Ba", "2i", 0.5056, 0.7706, 0.4067], ["Nb", "2i", 0.2339, 0.6162, 0.7714], ["P", "2i", 0.2034, 0.6306, 0.1396], ["P", "2i", 0.3188, 0.1232, 0.2793], ["O", "2i", 0.034, 0.7525, 0.2406], ["O", "2i", 0.0462, 0.1871, 0.2169], ["O", "2i", 0.0652, 0.4902, 0.1396], ["O", "2i", 0.249, 0.0676, 0.4304], ["O", "2i", 0.232, 0.5691, 0.5956], ["O", "2i", 0.2558, 0.6919, 0.9878], ["O", "2i", 0.4677, 0.2608, 0.2865], ["O", "2i", 0.4881, 0.5718, 0.1913], ["O", "2i", 0.4935, 0.0011, 0.1797]], "relaxed_in": "r²SCAN", "starting_structure": "a measured one from the Crystallography Open Database"}, "ground_state": {"method": "r²SCAN", "program": "our DFT code", "energy_above_hull_meV_per_atom": 0, "magnetic_order": "none"}, "notes_on_the_results": {"notes": ["Charges from +2 to −2 were calculated, in a supercell of 81 atoms whose images lie 11.1 Å apart. There, at one mean-value k-point, away from Γ, VASP relaxed eleven defect structures with PBEsol, and then, with r²SCAN, the best at each charge that the defect held. A relaxation stops, often at its first step in the second functional, once it is predicted to gain under 4 meV more in the first or 8 meV in the second, and that gain is counted. One that runs out of steps may have up to 50 meV left. The size correction (after Kumagai and Oba) uses a static permittivity of 8.2 to 12.4 by axis. Of two sites it is on the one that is lowest at a charge of +2, by 2.43 eV in PBEsol. Its other charges were started only there, and on another site its levels may differ. Of the nine sites that O has, only three were calculated.", "VASP then ran DD-RSH-CAM on five of the defect's structures and on the perfect cell, with the atoms held. Those are the states that were stable in r²SCAN or might become so, and the hybrid hasn't tested any other charge. The valence-band top is the perfect cell's highest level, moved by r²SCAN's step from its k-point to the true top, and the gap of 7.2 eV is DD-RSH-CAM's by our DFT code. DD-RSH-CAM's share of exact exchange falls from 100% at short range to 33% at long range, which is the inverse of the crystal's electronic permittivity, and is half way between at 0.4 Å. Where a band edge is made of d levels whose shell isn't full, DD-RSH-CAM's gap can be far too wide: by 1 to 3 eV in the monoxides from MnO to NiO (Liu et al., 2020, J. Phys.: Condens. Matter 32, 015502). In our tests it is 0.7 eV too wide in TiO₂, whose shell is empty, and in LiCoO₂, whose cobalt has no moment, it is 6.5 eV where HSE06 gives 4.2.", "Its levels in DD-RSH-CAM aren't settled, since not every run finished soundly.", "Counting from the valence-band top, the study from r²SCAN's energies, in HSE06's gap of 4.9 eV, has (+2/+1) at 3.00 eV; (+1/0) at 3.71 eV; (0/−1) at 4.13 eV; (−1/−2) at 4.84 eV. That puts (+2/+1) 1.90 eV, (+1/0) 1.18 eV, (0/−1) 0.77 eV and (−1/−2) 0.06 eV below HSE06's conduction-band bottom. Not all of that study's levels are settled.", "These further numbers aren't settled. By DD-RSH-CAM's own states, at +2, +1, 0 and −1, (+2/+1) lies 3.25 eV below the conduction-band bottom, and (+1/−1) lies 1.31 eV below the conduction-band bottom."]}, "run_times": {"this_property": ["Our DFT code, r²SCAN DFPT permittivity and Born charges with their ground state (27 atoms, 24 k-points, further k-points of its own for the field's response): 26 s on 16 vCPUs (AMD EPYC).", "Our DFT code, RPA@r²SCAN dielectric matrix at one q-point with its ground state (27 atoms, 2 k-points, 1,712 empty bands, 150 eV screening cutoff): 58 s on 16 vCPUs (AMD EPYC).", "Our DFT code, DD-RSH-CAM single point (27 atoms, 16 k-points): 2.5 min on 16 vCPUs (AMD EPYC).", "Our DFT code, DD-RSH-CAM's screened stand-in single point with band energies (27 atoms, 16 k-points, bands at 1 k-point): 3.4 min on 16 vCPUs (AMD EPYC).", "Our DFT code, r²SCAN single point (27 atoms, 24 k-points): 17 s on 4 vCPUs (AMD EPYC).", "Our DFT code, HSE06 single point with band energies (27 atoms, 16 k-points, bands at 1 k-point): 2.6 min on 16 vCPUs (AMD EPYC).", "Our DFT code, r²SCAN single point with band energies (27 atoms, 54 k-points, bands at 4 k-points): 11 s on 16 vCPUs (AMD EPYC).", "Our DFT code, r²SCAN DFPT Γ-point phonons, permittivity and Born charges with their ground state (27 atoms, 24 k-points, further k-points of its own for the field's response): 68 s on 16 vCPUs (AMD EPYC).", "pydefect, finite-size charge corrections, 16 runs: 2 to 3 s each on 4 vCPUs, summing to 36 s.", "Its runs, timed or not, include those on the perfect crystal, and the semilocal search for the defect's structures."]}}